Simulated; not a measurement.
{"film": "amorphous TiSi₂O₆", "guest": "Bi", "method": "Plane-wave PAW DFT in our DFT code, at Γ, in fixed periodic cells with one added atom of the guest. Many starts were proposed by a learned potential, and r²SCAN found every structure here, with a cutoff of 330 eV, coarse grids and a held total spin. Energies are single points at those structures, with a free spin and the program's search for lower electronic states, in r²SCAN, r²SCAN+rVV10 and PBEsol at 570 eV, and in HSE06 and DD-PBE0 at 510 eV. (The cutoffs are smooth, and the program's warnings quote their upper ends, 10% higher.) Another method may prefer another site, spin or path than r²SCAN's. DD-PBE0 is PBE0 with 1/ε∞ of exact exchange, here 0.37. A full shell with a wide gap was tested for a magnetic state only in r²SCAN. There is no spin–orbit coupling, and no thermal or zero-point term. A cell's highest filled and lowest empty Kohn–Sham levels are given where they lie at the guest, shifted for its images, which can put them outside the gap.", "cells": "The film is modelled by 5 periodic cells, with no surface, which were chosen from 8 for a low energy and a wide gap. They were quenched from the melt, with springs to keep hot anions from pairing: 3 by the learned potential NEP89, under 1 GPa, at a median of about 10 K/ps and 2 by the learned potential PET-MAD-S 1.6 at a median of about 300 K/ps. The learned potential PET-MAD-S 1.6 then annealed each briefly and kept whichever of 210 or more local disturbances lowered it, and r²SCAN+rVV10 relaxed it to zero stress. This record uses 2 of them.", "check_against_measurements": "We found no measured energy of solution or charge level to check these against. Ten ions' bonds in silica, two silicate glasses and As₂Se₃ were a mean of 3.7% from those in X-ray absorption, and mostly too long, which missed our mark of 3%. The measured ions have compensating charges nearby, which these lack, and six are in a glass of another composition.", "known_errors": "Cells scatter by a median 0.14 eV, and in 10 trials another seed's first search moved the stablest energy by a mean of 0.15 eV (each about 6% of a typical one), and at worst by 0.65 eV. In cells four times as large, 9 energies at charge +1 moved by a mean of 0.02 eV (about 1%), 16 at +2 by 0.10 eV (2%), and 10 at higher charges by 0.25 eV (5%), and at worst by 0.53 eV. About a tenth of charged sites have a potential that is centred away from the guest, and can be further off. VASP's r²SCAN, at the same structures, differed from 21 energies of solution by a mean of 0.04 eV (1.5%). A search twice as hard found a site over 0.1 eV lower for 16 of 81 charges, and ended that much higher for 3. Real films have rarer and deeper sites, and other defects, than a few small cells do, and their density may differ.", "film_alone": {"atoms_in_a_cell": {"O": 72, "Si": 24, "Ti": 12}, "density_g_per_cm3": 2.47, "r²SCAN_permittivity_at_Γ_as_a_median_of_three_cells": {"static": 5.7, "optical": 2.7}, "gap_at_Γ_eV": {"r²SCAN": 3.78, "r²SCAN+rVV10": 3.78, "PBEsol": 3.38, "HSE06": 5.08, "DD-PBE0": 7.1}}, "definitions": "An energy of solution is that of moving one atom from its own crystal (rhombohedral Bi, relaxed in each semilocal method on a dense mesh), or from the vacuum, to the lowest site found in a cell. Any electrons go to or from the middle of that method's gap. A real contact sets another Fermi level, and each eV higher adds the charge × 1 eV, so a negative energy needn't mean that the metal dissolves. A charge is the whole cell's, and needn't be the guest's oxidation state. Its images are corrected by Kumagai and Oba's scheme. Charges from −1 to +3 were tried. A learned potential relaxed over 100 starts in a cell, in its voids and its bonds, and at each charge r²SCAN relaxed the lowest few and some others. In cell 1 r²SCAN also started from low sites found there for Ir, Fe and Ga. In cell 2 r²SCAN also started from low sites found there for Sb, Pt and Sc. The guest replaces no atom, so a slow reaction with the film could end lower. A charge has values only if r²SCAN leaves no loose electron, hole or spin in the film in at least half of the cells, though the film's own bonds may take up or give a pair of electrons. A level under 0 or over the gap lies in a band. Two of the film's atoms count as bonded up to 0.33 Å over their covalent radii's sum, unless both are Si, Ge, B or P and they share two or more N, O or C neighbours. A bond is listed as broken or made only if their distance also changes by over 0.5 Å, and a metal's contacts with metals, Si or Ge aren't listed.", "stablest_charge_at_mid-gap": {"r²SCAN": "+3", "r²SCAN+rVV10": "+3", "PBEsol": "+3", "HSE06": "+3", "DD-PBE0": "+3"}, "its_mean_energy_of_solution_eV": {"from_its_crystal": {"r²SCAN": 0.37, "r²SCAN+rVV10": 0.17, "PBEsol": 0.56}, "from_the_free_atom": {"r²SCAN": -1.91, "r²SCAN+rVV10": -2.37, "PBEsol": -2.34, "HSE06": -1.9, "DD-PBE0": -2.13}}, "references'_moments_μB": {"the_free_atom": 3.0}, "mean_charge_levels_over_the_valence_edge_eV": {"r²SCAN": {"+3/+1": 2.29, "+1/0": 3.1, "0/−1": 3.57}, "r²SCAN+rVV10": {"+3/+1": 2.29, "+1/0": 3.1, "0/−1": 3.56}, "PBEsol": {"+3/+1": 2.17, "+1/0": 2.76, "0/−1": 3.12}, "HSE06": {"+3/+1": 2.97, "+1/0": 3.84, "0/−1": 4.52}, "DD-PBE0": {"+3/+1": 3.97, "+1/0": 5.04, "0/−1": 5.83}}, "methods_agree_on": {"the_stablest_charge": true, "the_sign_from_its_crystal": true, "the_sign_from_the_free_atom": true}, "by_charge": {"−1": {"mean_from_its_crystal_eV": {"r²SCAN": 4.05, "r²SCAN+rVV10": 3.86, "PBEsol": 4.03}, "mean_from_the_free_atom_eV": {"r²SCAN": 1.77, "r²SCAN+rVV10": 1.32, "PBEsol": 1.13, "HSE06": 2.23, "DD-PBE0": 2.47}, "r²SCAN_lowest_sites": {"cell 1": {"from_its_crystal_eV": 3.87, "charge_correction_in_that_eV": 0.24, "film's_bonds_changed": "none", "neighbours_Å": "O 2.35, O 2.44, Ti 2.74", "guest's_Bader_charge_e": 0.22, "cell's_moment_μB": 0, "highest_filled_level": {"over_the_film's_valence_edge_eV": 3.18, "share_on_the_guest": 0.46}, "atoms_within_3.6_Å_of_the_guest_xyz": "O -0.53 -1.90 1.28; O -0.82 1.03 -2.05; Ti -2.46 0.60 -1.06; Ti -0.10 -2.82 -0.42; O 1.70 -2.80 -0.40; O -3.29 -0.47 0.20; O -1.19 2.71 1.78; O 2.72 -1.52 1.73; O -2.79 2.22 -0.29; Ti 0.39 1.48 -3.23"}, "cell 2": {"from_its_crystal_eV": 4.23, "charge_correction_in_that_eV": 0.24, "film's_bonds_changed": "none", "neighbours_Å": "O 2.31, Ti 2.95", "guest's_Bader_charge_e": 0.11, "cell's_moment_μB": 0, "highest_filled_level": {"over_the_film's_valence_edge_eV": 3.7, "share_on_the_guest": 0.47}, "atoms_within_3.6_Å_of_the_guest_xyz": "O -0.50 -1.33 1.82; Ti -1.60 -2.25 0.41; O 1.68 -0.21 -2.36; Ti 1.93 -1.77 -1.35; O 2.26 -2.29 0.42; O -0.38 1.34 -2.96; O 2.58 2.29 -0.09; O -1.88 -2.62 -1.38; Ti -0.92 -0.54 3.36; O -1.24 1.26 3.10; Si 1.21 1.05 -3.21"}}}, "0": {"mean_from_its_crystal_eV": {"r²SCAN": 2.37, "r²SCAN+rVV10": 2.19, "PBEsol": 2.6}, "mean_from_the_free_atom_eV": {"r²SCAN": 0.09, "r²SCAN+rVV10": -0.35, "PBEsol": -0.3, "HSE06": 0.25, "DD-PBE0": 0.19}, "r²SCAN_lowest_sites": {"cell 1": {"from_its_crystal_eV": 2.54, "film's_bonds_changed": {"made": {"Ti–O": 2}}, "neighbours_Å": "O 2.24, O 2.24, O 2.38", "guest's_Bader_charge_e": 1.06, "cell's_moment_μB": 1.0, "guest's_Hirshfeld_moment_μB": 0.01, "atoms_within_3.6_Å_of_the_guest_xyz": "O -2.21 -0.33 -0.15; O -0.09 -1.92 1.16; O -0.77 1.06 -1.99; Ti 0.47 -2.71 -0.65; O 2.20 -2.15 -0.71; Ti -2.73 1.04 -1.57; O -0.79 2.88 1.59; Si -2.86 -1.82 -0.08; O -1.84 -2.77 -0.92; Ti 0.53 1.51 -3.14; Si 0.29 -2.28 2.70; O -2.60 2.41 -0.31"}, "cell 2": {"from_its_crystal_eV": 2.21, "film's_bonds_changed": "none", "neighbours_Å": "O 2.26", "guest's_Bader_charge_e": 0.46, "cell's_moment_μB": 1.0, "guest's_Hirshfeld_moment_μB": 0.82, "highest_filled_level": {"over_the_film's_valence_edge_eV": 2.87, "share_on_the_guest": 0.46}, "atoms_within_3.6_Å_of_the_guest_xyz": "O 1.50 -1.65 0.32; Ti 0.97 -1.51 2.24; O -2.24 1.89 0.56; O -1.96 0.86 -2.45; O -2.81 -0.89 1.64; O 2.33 2.10 -1.42; O -0.67 -1.56 3.06; O 0.19 2.22 -2.80; Si 2.17 -2.79 -0.66"}}}, "+1": {"mean_from_its_crystal_eV": {"r²SCAN": 1.17, "r²SCAN+rVV10": 0.98, "PBEsol": 1.53}, "mean_from_the_free_atom_eV": {"r²SCAN": -1.11, "r²SCAN+rVV10": -1.56, "PBEsol": -1.38, "HSE06": -1.05, "DD-PBE0": -1.3}, "r²SCAN_lowest_sites": {"cell 1": {"from_its_crystal_eV": 1.31, "charge_correction_in_that_eV": 0.23, "film's_bonds_changed": {"broken": {"Ti–O": 2}, "made": {"Ti–O": 4}}, "neighbours_Å": "O 2.11, O 2.20, O 2.32, O 2.43, O 2.72", "guest's_Bader_charge_e": 2.04, "cell's_moment_μB": 0.0, "atoms_within_3.6_Å_of_the_guest_xyz": "O -1.63 -1.34 -0.13; O 0.91 -0.96 -1.76; O 0.59 -1.42 1.74; O 1.94 0.52 1.36; O -1.93 1.51 -1.18; O 1.57 1.60 -2.00; Si 1.52 -0.49 2.78; O -1.98 2.27 1.34; Si 0.65 -2.57 -1.99; Si -2.93 1.72 0.14; Si -3.12 -1.27 0.50; O 0.71 -3.30 -0.59; O -1.59 -0.24 -3.12"}, "cell 2": {"from_its_crystal_eV": 1.03, "charge_correction_in_that_eV": 0.26, "film's_bonds_changed": "none", "neighbours_Å": "O 2.35, O 2.59", "guest's_Bader_charge_e": 0.86, "cell's_moment_μB": 2.0, "guest's_Hirshfeld_moment_μB": 1.56, "highest_filled_level": {"over_the_film's_valence_edge_eV": 1.88, "share_on_the_guest": 0.67}, "atoms_within_3.6_Å_of_the_guest_xyz": "O 1.67 -1.22 1.12; O -1.44 1.19 -1.80; O 1.89 -2.16 -1.32; Si -0.29 1.63 -2.91; O -1.94 2.45 1.27; O 0.49 0.28 -3.33; Si 2.50 -2.32 0.16; O -2.51 -0.37 2.36; O 0.53 2.75 -2.14; Ti 1.51 -1.18 3.02"}}}, "+3": {"mean_from_its_crystal_eV": {"r²SCAN": 0.37, "r²SCAN+rVV10": 0.17, "PBEsol": 0.56}, "mean_from_the_free_atom_eV": {"r²SCAN": -1.91, "r²SCAN+rVV10": -2.37, "PBEsol": -2.34, "HSE06": -1.9, "DD-PBE0": -2.13}, "r²SCAN_lowest_sites": {"cell 1": {"from_its_crystal_eV": 0.48, "charge_correction_in_that_eV": 1.86, "film's_bonds_changed": {"broken": {"Ti–O": 2}, "made": {"Ti–O": 4}}, "neighbours_Å": "O 2.09, O 2.28, O 2.41, O 2.43, O 2.62", "guest's_Bader_charge_e": 2.07, "cell's_moment_μB": 0, "atoms_within_3.6_Å_of_the_guest_xyz": "O -1.59 -1.35 -0.02; O 1.04 -0.96 -1.78; O 1.89 0.49 1.42; O 0.58 -1.47 1.85; O -1.85 1.50 -1.11; O 1.51 1.67 -2.10; Si 1.52 -0.48 2.86; O 0.69 -3.17 -0.48; O -1.89 2.30 1.38; Si 0.71 -2.59 -1.95; Si -2.87 1.73 0.21; Si -3.11 -1.26 0.56; O -1.52 -0.23 -3.04; O -3.47 0.32 0.68"}, "cell 2": {"from_its_crystal_eV": 0.26, "charge_correction_in_that_eV": 1.91, "film's_bonds_changed": {"broken": {"Ti–O": 2}, "made": {"Ti–O": 5}}, "neighbours_Å": "O 2.03, O 2.21, O 2.24", "guest's_Bader_charge_e": 2.08, "cell's_moment_μB": 0, "atoms_within_3.6_Å_of_the_guest_xyz": "O -0.23 -1.67 -1.13; O 2.15 -0.43 0.27; O -0.14 1.29 -1.83; O -2.74 0.36 -1.56; O -2.64 -0.71 1.74; O 2.04 1.62 2.00; Si 3.02 0.57 1.26; O -0.41 -0.90 3.23; O -1.58 1.39 2.73; Si -0.54 -3.25 -1.19; Si -1.85 -0.14 3.06"}}}}, "charges_with_no_value": {"+2": "In r²SCAN an electron lies in the film, away from the guest, in most or all of the cells."}, "doubts": ["The cells are too small for a higher charge, which may be stabler.", "Some of these results are doubtful; see the notes after them."], "notes_on_the_results": {"doubts": ["The search found the cell lower at mid-gap at charge +2, which has no value.", "At charge 0 in cell 1, in r²SCAN, r²SCAN+rVV10, PBEsol and HSE06, an electron lies in the film, away from the guest.", "At charge 0 in cell 1, in DD-PBE0, much of the spin lies in the film, away from the guest.", "At charge 0, the cells' sites rank quite differently in DD-PBE0 than in r²SCAN, so the mean there is probably too high, and its levels unsure.", "At charge +1 in cell 1, in r²SCAN, r²SCAN+rVV10, PBEsol and HSE06, an electron lies in the film, away from the guest.", "At charge +1 in cell 1, the state in r²SCAN, r²SCAN+rVV10, PBEsol, HSE06 and DD-PBE0 has a moment of about 0 μB, but the structure was found with 2.", "At charge +1 in cell 1, the film ends 0.06 eV lower in r²SCAN once the guest is taken out again, and that gain isn't counted.", "At charge +3 in cell 1, the film ends 0.06 eV lower in r²SCAN once the guest is taken out again, and that gain isn't counted."]}, "run_times": ["the guest's starting places, by geometry alone, 2 runs: 9 to 10 s each on 4 vCPUs (AMD EPYC 9755).", "relaxations with a learned potential, and not DFT, 20 runs (109 atoms): 3 to 26 s each on one shared H100.", "relaxations at each charge, in r²SCAN at the searches' cutoff, in our DFT code, 2 runs (109 atoms): 133 to 196 s each on one H100.", "relaxations at each charge, in r²SCAN at the searches' cutoff, in our DFT code, 8 runs (109 atoms): 300 to 1,413 s each on 4 vCPUs (AMD EPYC 9755).", "single points in r²SCAN, then r²SCAN+rVV10, then PBEsol, with the search for lower states, in our DFT code, 10 runs (108 to 109 atoms): 96 to 648 s each on 8 vCPUs (AMD EPYC, AMD EPYC 9755).", "single points in HSE06, then DD-PBE0, with the search for lower states, in our DFT code, 2 runs (108 atoms): 19 to 23 s each on one H200.", "relaxations of the film with the guest taken out, in r²SCAN at the searches' cutoff, in our DFT code, 3 runs (108 atoms): 443 to 533 s each on 4 vCPUs (AMD EPYC 9755).", "single points in r²SCAN, with the search for lower states, in our DFT code, 3 runs (108 atoms): 97 to 291 s each on 8 vCPUs (AMD EPYC 9755).", "single points in HSE06, then DD-PBE0, with the search for lower states, in our DFT code, 8 runs (109 atoms): 17 to 59 s each on one H100.", "the free atom in r²SCAN, in our DFT code (1 atoms): 50 s on 8 vCPUs (AMD EPYC).", "the free atom in r²SCAN+rVV10, in our DFT code (1 atoms): 84 s on 8 vCPUs (AMD EPYC).", "the free atom in PBEsol, in our DFT code (1 atoms): 26 s on 8 vCPUs (AMD EPYC).", "the free atom in HSE06, in our DFT code (1 atoms): 40 s on 8 vCPUs (AMD EPYC).", "the free atom in DD-PBE0, in our DFT code (1 atoms): 41 s on 8 vCPUs (AMD EPYC 9755).", "the guest's own crystal, relaxed in r²SCAN, in our DFT code (2 atoms): 26 s on 8 vCPUs (AMD EPYC).", "the guest's own crystal, relaxed in r²SCAN+rVV10, in our DFT code (2 atoms): 35 s on 8 vCPUs (AMD EPYC).", "the guest's own crystal, relaxed in PBEsol, in our DFT code (2 atoms): 16 s on 8 vCPUs (AMD EPYC)."]}